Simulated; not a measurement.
{"formula": "C12H13NO6", "space_group": "P-1", "property": "Bader charges", "method": {"name": "r²SCAN+rVV10, with Bader's analysis of the density", "program": "our DFT code", "known_error": "In our tests on over 100 crystals, our DFT code's and VASP's mean charges of an element differed by 0.01 e in the median, and by about 0.3 e at most, in perchlorates, where our DFT code's match a calculation with all the electrons."}, "notes": ["Sites are numbered by element in the order of the structure's list, and are given only where an element's atoms differ by 0.05 e or more.", "A Bader charge is not an oxidation state: in a salt it's usually smaller, and in an alloy it also counts how the atoms share the space.", "Our own script averages the atoms' charges, and gives any maximum of the density on a bond between two like atoms of a non-metal or metalloid to those atoms.", "The remaining notes are on the crystal's structure and ground state.", "In a crystal of molecules, the gap in r²SCAN+rVV10 was typically 35 to 45% narrower than by G₀W₀ in our tests."], "structure": {"cell": {"a": 6.537, "b": 8.942, "c": 10.817, "alpha": 93.1, "beta": 108.5, "gamma": 107.26}, "sites": [["C", "2i", 0.0398, 0.3009, 0.2941], ["C", "2i", 0.0608, 0.8232, 0.1295], ["C", "2i", 0.1871, 0.7297, 0.0797], ["C", "2i", 0.2043, 0.9083, 0.2702], ["C", "2i", 0.2541, 0.4211, 0.2981], ["C", "2i", 0.3334, 0.364, 0.6908], ["C", "2i", 0.3473, 0.563, 0.3871], ["C", "2i", 0.3618, 0.3864, 0.213], ["C", "2i", 0.421, 0.833, 0.0918], ["C", "2i", 0.4297, 0.5052, 0.7807], ["C", "2i", 0.4405, 0.0059, 0.2811], ["C", "2i", 0.4446, 0.3296, 0.6082], ["H", "2i", 0.0277, 0.9105, 0.0657], ["H", "2i", 0.1043, 0.2566, 0.8749], ["H", "2i", 0.0963, 0.6734, 0.9769], ["H", "2i", 0.1285, 0.9859, 0.3072], ["H", "2i", 0.1889, 0.7479, 0.6275], ["H", "2i", 0.1696, 0.2809, 0.683], ["H", "2i", 0.2079, 0.6354, 0.1385], ["H", "2i", 0.2234, 0.8217, 0.3375], ["H", "2i", 0.2632, 0.5857, 0.4541], ["H", "2i", 0.2855, 0.2754, 0.1446], ["H", "2i", 0.3112, 0.964, 0.8014], ["H", "2i", 0.3988, 0.6352, 0.917], ["H", "2i", 0.4311, 0.1771, 0.4693], ["O", "2i", 0.0448, 0.6618, 0.6176], ["O", "2i", 0.0508, 0.8242, 0.7852], ["O", "2i", 0.3143, 0.5314, 0.8582], ["O", "2i", 0.3416, 0.1899, 0.5249], ["O", "2i", 0.4417, 0.8754, 0.633], ["O", "2i", 0.4762, 0.1897, 0.9806], ["N", "2i", 0.4721, 0.0374, 0.8082]], "relaxed_in": "r²SCAN+rVV10", "starting_structure": "a measured one from the Crystallography Open Database"}, "values": {"mean_charges_e": {"C": 0.47, "H": 0.24, "O": -1.23, "N": -1.36}, "charges_of_unlike_sites_e": {"C1": 1.65, "C2": 0.03, "C3": -0.01, "C4": -0.01, "C5": -0.02, "C6": 0.0, "C7": -0.03, "C8": -0.03, "C9": 1.46, "C10": 0.58, "C11": 1.47, "C12": 0.56, "H1": 0.02, "H2": 0.07, "H3": 0.07, "H4": 0.09, "H5": 0.65, "H6": 0.07, "H7": 0.08, "H8": 0.06, "H9": 0.09, "H10": 0.08, "H11": 0.54, "H12": 0.64, "H13": 0.64}, "mean_basin_volumes_Å3": {"C": 8.3, "H": 4.8, "O": 16.9, "N": 13.8}}, "ground_state": {"method": "r²SCAN+rVV10", "program": "our DFT code", "energy_above_hull_meV_per_atom": 159, "magnetic_order": "none"}, "run_times": {"this_property": ["Our DFT code, r²SCAN+rVV10 single point with Bader charges (64 atoms, 72 k-points): 24 s on 16 vCPUs (AMD EPYC)."]}}